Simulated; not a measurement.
{"formula": "Zr3Pt4Sb4", "space_group": "I-42m", "property": "Seebeck coefficient against doping and temperature", "of": {"carriers": "holes"}, "method": {"name": "Boltzmann equation at a constant relaxation time, on r²SCAN's bands with spin–orbit coupling", "program": "The DFT code and BoltzTraP2 26.3.1", "known_error": "In our only tests with gaps over 1 eV in r²SCAN, on three oxides and TiCoSb, whose gaps reach 2.2 eV, it fell short of all 14 measured coefficients, typically by a third."}, "notes": ["BoltzTraP2 interpolated the bands from 149 k-points that symmetry leaves distinct, and misses further points near the edges by about 2 meV.", "In an intermetallic compound of a transition metal, HSE06 can make the gap far too wide.", "Each mass is that of one parabolic band with as many holes and the same conductivity or Seebeck coefficient. Those are of the holes alone, and count the undoped crystal's own among them.", "The values without an axis are for grains of all orientations side by side.", "While one sign of carrier conducts, the coefficient depends on how the relaxation time changes with energy, and not on its length. The second set of values has scattering in proportion to the density of states, which in doped crystals missed measurements by more, nearly always falling short, and sometimes had the wrong sign.", "The highest power factor is sought among the dopings of 10¹⁷ to 10²¹ per cm³ that give the coefficient the carriers' own sign, and leave the Fermi level within 0.5 eV of the gap.", "Doping only moves the Fermi level in the static crystal's bands, which is crude at 10²¹ per cm³. Phonon drag and polarons are left out, and whether the crystal can be so doped or so heated isn't calculated.", "The remaining notes are on the crystal's structure and ground state.", "The gap in r²SCAN is typically 20 to 30% too narrow, by our tests.", "With spin–orbit coupling a gap in r²SCAN is usually too narrow, so it needn't be nearer the real one than the gap without."], "caution": "Some of these results are doubtful; see the notes after them.", "values": {"net_doping_per_cm3": [1e+18, 1e+19, 1e+20, 1e+21], "seebeck_coefficient_microvolt_per_K": {"300 K": [518, 329, 178, 60], "600 K": [660, 463, 274, 110], "900 K": [651, 522, 327, 145]}, "seebeck_coefficient_with_scattering_by_density_of_states_microvolt_per_K": {"300 K": [394, 208, 79, 17], "600 K": [538, 342, 166, 41], "900 K": [536, 420, 230, 71]}, "seebeck_coefficient_by_axis_microvolt_per_K": {"a": {"300 K": [531, 341, 187, 56], "600 K": [664, 467, 276, 104], "900 K": [659, 520, 324, 139]}, "c": {"300 K": [492, 303, 156, 71], "600 K": [648, 451, 267, 127], "900 K": [628, 527, 335, 163]}}, "conductivity_over_relaxation_time_1e18_per_ohm_m_s": {"300 K": [0.035, 0.34, 3.3, 29], "600 K": [0.031, 0.31, 3.0, 25], "900 K": [0.027, 0.25, 2.4, 21]}, "conductivity_over_relaxation_time_by_axis_1e18_per_ohm_m_s": {"a": {"300 K": [0.035, 0.35, 3.6, 34], "600 K": [0.034, 0.34, 3.3, 28], "900 K": [0.03, 0.28, 2.7, 23]}, "c": {"300 K": [0.033, 0.32, 2.7, 20], "600 K": [0.024, 0.24, 2.3, 19], "900 K": [0.022, 0.2, 1.9, 16]}}, "undoped_seebeck_coefficient_microvolt_per_K": {"600 K": 87, "900 K": 5}, "undoped_seebeck_coefficient_with_scattering_by_density_of_states_microvolt_per_K": {"600 K": -104, "900 K": -104}, "undoped_seebeck_coefficient_by_axis_microvolt_per_K": {"a": {"600 K": 205, "900 K": 74}, "c": {"600 K": -153, "900 K": -141}}, "undoped_conductivity_over_relaxation_time_1e18_per_ohm_m_s": {"600 K": 0.00014, "900 K": 0.01}, "undoped_conductivity_over_relaxation_time_by_axis_1e18_per_ohm_m_s": {"a": {"600 K": 0.00014, "900 K": 0.011}, "c": {"600 K": 0.00014, "900 K": 0.01}}, "undoped_carriers_of_each_sign_per_cm3": {"600 K": 2500000000000000.0, "900 K": 2.1e+17}, "fermi_level_below_the_valence_band_top_eV": {"300 K": [-0.08, -0.01, 0.07, 0.21], "600 K": [-0.24, -0.12, 0.01, 0.19], "900 K": [-0.43, -0.25, -0.07, 0.15]}, "conductivity_mass_in_electron_masses": {"300 K": [0.81, 0.83, 0.85, 0.96], "600 K": [0.92, 0.92, 0.94, 1.1], "900 K": [1.1, 1.1, 1.2, 1.4]}, "seebeck_mass_in_electron_masses": {"300 K": [1.2, 1.3, 1.7, 2.0], "600 K": [1.8, 1.8, 1.9, 2.0], "900 K": [1.9, 1.9, 2.0, 1.9]}, "highest_power_factor_over_relaxation_time_1e10_W_per_m_K2_s": {"300 K": 15, "600 K": 33, "900 K": 45}, "doping_at_that_power_factor_per_cm3": {"300 K": 4e+20, "600 K": 5e+20, "900 K": 7e+20}, "seebeck_coefficient_at_that_power_factor_microvolt_per_K": {"300 K": 112, "600 K": 153, "900 K": 174}, "gap_of_these_bands_eV": 1.08}, "structure": {"cell": {"a": 6.381, "c": 12.537}, "sites": [["Zr", "2a", 0, 0, 0], ["Zr", "4d", 0, 0.5, 0.25], ["Pt", "8i", 0.2355, 0.2355, 0.1307], ["Sb", "4c", 0, 0.5, 0], ["Sb", "4e", 0, 0, 0.2659]], "relaxed_in": "r²SCAN", "starting_structure": "a calculated one from the Open Quantum Materials Database"}, "ground_state": {"method": "r²SCAN", "program": "dft", "energy_above_hull_meV_per_atom": 0, "magnetic_order": "none"}, "notes_on_the_results": {"notes": ["The undoped crystal's own electrons and holes change the coefficient by 10 μV/K or more up to 10¹⁸ per cm³ at 900 K, and the second set's often at heavier doping and lower temperature too. Those values hang on the gap, and on giving electrons and holes the same relaxation time. HSE06 gives these bands a gap of 1.31 eV.", "The bands have a gap of 1.08 eV, against a gap of 1.21 eV without spin–orbit coupling.", "Within 0.3 eV of their top, the valence bands have maxima at Γ (one valley), at Γ (one valley, 0.06 eV lower), at the zone-boundary point k = (0.5, 0.5, 0) (2 valleys, 0.11 eV lower) and at the zone-boundary point k = (0.5, 0.5, 0) (2 valleys, in one spin–orbit branch, 0.29 eV lower). Here k is in the reciprocal axes of the conventional cell. Valleys with a barrier of under 15 meV between them count as one. Where the coupling parts the spins, a valley that is named for a point may lie beside it.", "The undoped values hang on the gap, and the coefficient above all on the assumption that electrons and holes have the same relaxation time. At 600 and 900 K the two sets disagree even in its sign, so the bands alone don't settle it. At 600 K they hold only for a perfect crystal, since a real one's defects can outnumber so few carriers. At 600 K the coefficient can be tens of μV/K off, since the sums count no state over 18 kT from the Fermi level. At 300 K the gap is too wide for the sums to give them."]}, "run_times": {"this_property": ["r²SCAN+SOC single point with band energies, 3 runs (11 atoms, 36 k-points): from 39 s (bands at 20 k-points) to 91 s (bands at 104 k-points) on 16 vCPUs (Intel Xeon), summing to 3.0 min.", "BoltzTraP2, band interpolation and Boltzmann transport (11 atoms, 26 bands, 149 irreducible k-points): 5 s on 4 vCPUs (AMD EPYC).", "BoltzTraP2, band interpolation and search for valleys (11 atoms, 26 bands, 149 irreducible k-points): 2 s on 4 vCPUs (AMD EPYC).", "Together these used 49 vCPU-minutes."]}}